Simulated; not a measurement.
{"formula": "Ba2SrF6", "space_group": "Immm", "property": "Seebeck coefficient against doping and temperature", "of": {"carriers": "electrons"}, "method": {"name": "Boltzmann equation at a constant relaxation time, on HSE06's bands with spin–orbit coupling, as our own script fitted them to its levels and r²SCAN's", "program": "The DFT code and BoltzTraP2 26.3.1", "known_error": "In our only tests with gaps over 1 eV in r²SCAN, on three oxides and TiCoSb, whose gaps reach 2.2 eV, it fell short of all 14 measured coefficients, typically by a third."}, "notes": ["BoltzTraP2 interpolated the bands from 109 k-points that symmetry leaves distinct, and misses further points near the edges by about 2 meV.", "Each mass is that of one parabolic band with as many electrons and the same conductivity or Seebeck coefficient.", "The values without an axis are for grains of all orientations side by side.", "While one sign of carrier conducts, the coefficient depends on how the relaxation time changes with energy, and not on its length. The second set of values has scattering in proportion to the density of states, which in doped crystals missed measurements by more, nearly always falling short, and sometimes had the wrong sign.", "Doping only moves the Fermi level in the static crystal's bands, which is crude at 10²¹ per cm³. Phonon drag and polarons are left out, and whether the crystal can be so doped or so heated isn't calculated.", "The remaining notes are on the crystal's structure and ground state.", "The gap of a halide in r²SCAN is typically 25 to 35% too narrow, by our tests."], "caution": "Some of these results are doubtful; see the notes after them.", "values": {"net_doping_per_cm3": [1e+18, 1e+19, 1e+20, 1e+21], "seebeck_coefficient_microvolt_per_K": {"300 K": [-406, -215, -69, null], "600 K": [-496, -300, -126, null], "900 K": [-551, -354, -171, null]}, "seebeck_coefficient_with_scattering_by_density_of_states_microvolt_per_K": {"300 K": [-356, -172, -44, null], "600 K": [-447, -253, -89, null], "900 K": [-499, -303, -124, null]}, "seebeck_coefficient_by_axis_microvolt_per_K": {"a": {"300 K": [-406, -215, -69, null], "600 K": [-496, -300, -126, null], "900 K": [-552, -356, -173, null]}, "b": {"300 K": [-406, -215, -69, null], "600 K": [-496, -300, -125, null], "900 K": [-551, -354, -171, null]}, "c": {"300 K": [-405, -214, -69, null], "600 K": [-496, -300, -127, null], "900 K": [-549, -352, -168, null]}}, "conductivity_over_relaxation_time_1e18_per_ohm_m_s": {"300 K": [0.055, 0.55, 5.3, null], "600 K": [0.054, 0.53, 5.2, null], "900 K": [0.052, 0.52, 5.0, null]}, "conductivity_over_relaxation_time_by_axis_1e18_per_ohm_m_s": {"a": {"300 K": [0.056, 0.56, 5.4, null], "600 K": [0.055, 0.54, 5.3, null], "900 K": [0.053, 0.53, 5.2, null]}, "b": {"300 K": [0.054, 0.53, 5.2, null], "600 K": [0.052, 0.52, 5.1, null], "900 K": [0.051, 0.5, 4.9, null]}, "c": {"300 K": [0.055, 0.55, 5.3, null], "600 K": [0.054, 0.54, 5.2, null], "900 K": [0.052, 0.52, 5.0, null]}}, "fermi_level_above_the_conduction_band_bottom_eV": {"300 K": [-0.06, 0.01, 0.15, null], "600 K": [-0.17, -0.04, 0.13, null], "900 K": [-0.3, -0.12, 0.1, null]}, "conductivity_mass_in_electron_masses": {"300 K": [0.51, 0.51, 0.53, null], "600 K": [0.53, 0.53, 0.54, null], "900 K": [0.54, 0.54, 0.56, null]}, "seebeck_mass_in_electron_masses": {"300 K": [0.5, 0.51, 0.51, null], "600 K": [0.51, 0.51, 0.52, null], "900 K": [0.52, 0.52, 0.53, null]}, "highest_power_factor_over_relaxation_time_1e10_W_per_m_K2_s": {"300 K": 3.0, "600 K": 8.3, "900 K": 16}, "doping_at_that_power_factor_per_cm3": {"300 K": 3e+19, "600 K": 9e+19, "900 K": 1e+21}, "seebeck_coefficient_at_that_power_factor_microvolt_per_K": {"300 K": -131, "600 K": -131, "900 K": -71}, "with_a_coefficient_of_at_least_100_microvolt_per_K": {"highest_power_factor_over_relaxation_time_1e10_W_per_m_K2_s": {"900 K": 15}, "doping_at_that_power_factor_per_cm3": {"900 K": 2e+20}, "seebeck_coefficient_at_that_power_factor_microvolt_per_K": {"900 K": -124}}, "gap_of_these_bands_eV": 8.72}, "structure": {"cell": {"a": 4.285, "b": 6.078, "c": 12.823}, "sites": [["Ba", "4i", 0, 0, 0.3352], ["Sr", "2a", 0, 0, 0], ["F", "4h", 0, 0.2662, 0.5], ["F", "8l", 0, 0.2416, 0.1601]], "relaxed_in": "r²SCAN", "starting_structure": "a calculated one from the Alexandria database"}, "ground_state": {"method": "r²SCAN", "program": "dft", "energy_above_hull_meV_per_atom": 12, "magnetic_order": "none"}, "notes_on_the_results": {"notes": ["The bands are r²SCAN's, corrected by a fit to HSE06's own levels at 52 k-points. Near the edges the fit misses a point that is left out of it by about 2 meV, on average.", "The bands have a gap of 8.72 eV, against a gap of 7.36 eV in r²SCAN with spin–orbit coupling.", "Within 0.3 eV of their bottom, the conduction bands have minima at Γ (one valley).", "A null Seebeck coefficient at one doping is where the Fermi level would lie over 0.5 eV beyond the gap, which wasn't calculated.", "The highest power factor is sought among the dopings of 10¹⁷ to 10²¹ per cm³ that give the coefficient the carriers' own sign, and leave the Fermi level within 0.5 eV of the gap. At 900 K it is still rising at one of those limits. At 900 K its coefficient is under 100 μV/K in size, so the carriers' own conduction of heat would leave a poor thermoelectric."]}, "run_times": {"this_property": ["r²SCAN+SOC single point with band energies, 4 runs (9 atoms, 72 k-points): from 6 s (bands at 12 k-points) to 18 s (bands at 69 k-points) on 16 vCPUs (AMD EPYC), summing to 44 s.", "r²SCAN+SOC single point with band energies, 2 runs (9 atoms, 72 k-points): 14 s (bands at 3 k-points) and 15 s (bands at 4 k-points) on 4 vCPUs (AMD EPYC).", "Gaussian-process model of a hybrid's correction to the bands, 3 runs: 1 to 2 s each on 4 vCPUs, summing to 5 s.", "HSE06+SOC single point with band energies, 2 runs (9 atoms, 36 k-points, light settings): 54 s (bands at 18 k-points) and 58 s (bands at 22 k-points) on 16 vCPUs (AMD EPYC).", "BoltzTraP2, band interpolation and Boltzmann transport (9 atoms, 19 bands, 109 irreducible k-points): 9 s on 4 vCPUs (Intel Xeon).", "BoltzTraP2, band interpolation and search for valleys (9 atoms, 19 bands, 109 irreducible k-points): 4 s on 4 vCPUs (Intel Xeon).", "Together these used 45 vCPU-minutes."]}}